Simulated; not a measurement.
{"formula": "Yb2RuH6", "space_group": "Fm-3m", "property": "Mössbauer parameters", "of": {"nucleus": "99Ru"}, "method": {"name": "r²SCAN", "program": "dft", "known_error": "In our tests its isomer shifts missed 11 measured ones by 0.06 mm/s on average, of a range of 1.9."}, "notes": ["The parameters are for atoms at rest. Velocities are for the γ ray of 89.4 keV.", "The isomer shift is against Ru metal, from the density at the nucleus by a straight line that is fitted to the measured shifts of 11 sites. Four of those are complex ions, which we calculated in salts of our own choice.", "The values leave out spin–orbit coupling.", "The remaining notes are on the crystal's structure and ground state.", "r²SCAN binds trivalent Yb too weakly, by about 0.6 eV for each Yb atom beyond its usual error, and divalent YbCl₂ by 0.4, in our tests against measurement."], "caution": "The crystal's structure or ground state is in some doubt; see the notes after the results.", "values": {"sites": {"Ru": {"isomer_shift_mm_per_s": -0.15, "quadrupole_coupling_mm_per_s": 0}}}, "structure": {"cell": {"a": 7.127}, "sites": [["Yb", "8c", 0.25, 0.25, 0.25], ["Ru", "4a", 0, 0, 0], ["H", "24e", 0.2407, 0, 0]], "relaxed_in": "r²SCAN", "starting_structure": "a calculated one from the Materials Project"}, "ground_state": {"method": "r²SCAN", "program": "dft", "energy_above_hull_meV_per_atom": 0, "magnetic_order": "none"}, "notes_on_the_results": {"notes": ["By Löwdin's projections, Ru's d orbitals hold 7.50 electrons. These counts move charge from anions to cations, so they compare only between sites with like neighbours, and to about 0.03 electron.", "The remaining notes are on the crystal's structure and ground state.", "r²SCAN puts ytterbium's filled 4f states too high, which often closes a gap. In that functional the crystal's electrons nearly fill whole bands, so the real one may well be a semiconductor.", "Spin–orbit coupling takes the ground state's density of states at the Fermi level from 0.32 to 1.13 per eV per atom. So large a change may come from a sharp peak, and is then unreliable."]}, "run_times": {"this_property": ["r²SCAN single point with electric field gradients, 2 runs (9 atoms): 12 s (13×13×13 k-mesh) and 24 s (16×16×16 k-mesh) on 4 vCPUs (AMD EPYC).", "r²SCAN single point (9 atoms, 1,024 k-points): 10 s on 4 vCPUs (AMD EPYC).", "Together these used 3.1 vCPU-minutes."]}}